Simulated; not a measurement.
{"formula": "LiYbW2O8", "space_group": "P2/c", "property": "relaxed structure and ground state", "method": {"name": "RPBE", "program": "dft", "in_general": "The crystal is relaxed with density functional theory in a plane-wave PAW code, using RPBE, a GGA functional, with spin. DFT starts from a learned potential's guess (PET-MAD or PET-OMat) where that lies near the starting structure, and from the starting structure too where the guess goes far. A few collinear magnetic orders are tried wherever a moment survives, and the relaxation keeps the starting symmetry unless such an order lowers it. All this is at 0 K, for perfectly ordered crystals, without zero-point energy, spin–orbit coupling, a Hubbard U or long-range dispersion forces.", "caveats": ["The ground state's runs didn't search the filling of the open d or f shell, so a state of lower energy, perhaps with a gap, may have been missed."]}, "notes": ["Yb's 4f electrons are in the valence. Functionals often place such levels poorly, and we haven't tested RPBE on them."], "structure": {"cell": {"a": 5.049, "b": 6.135, "c": 11.086, "beta": 114.75}, "sites": [["Li", "2e", 0, 0.258, 0.25], ["Yb", "2f", 0.5, 0.8218, 0.25], ["W", "4g", 0.2651, 0.3254, 0.0177], ["O", "4g", 0.1566, 0.3959, 0.5969], ["O", "4g", 0.2271, 0.1333, 0.1315], ["O", "4g", 0.2838, 0.1523, 0.8891], ["O", "4g", 0.3496, 0.4039, 0.3894]], "relaxed_in": "RPBE", "starting_structure": "a calculated one from the Materials Project", "before_relaxation": {"space_group": "P2/c", "cell": {"a": 5.073, "b": 6.027, "c": 11.146, "beta": 114.66}, "sites": [["Li", "2e", 0, 0.2273, 0.25], ["Yb", "2f", 0.5, 0.8395, 0.25], ["W", "4g", 0.2564, 0.3289, 0.0113], ["O", "4g", 0.1605, 0.3855, 0.5946], ["O", "4g", 0.2283, 0.1484, 0.1357], ["O", "4g", 0.2799, 0.1316, 0.8921], ["O", "4g", 0.3359, 0.4095, 0.3931]]}}, "values": {"volume_Å3_per_atom": 12.99, "density_g_per_cm3": 7.2, "formation_energy_eV_per_atom": -2.252, "band_gap_eV": 0.0, "magnetic_order": "ferromagnetic", "net_spin_moment_μB_per_formula_unit": 1.0, "largest_atomic_spin_moment_μB": 0.79}, "notes_on_the_results": {"notes": ["Relaxed LiYbW₂O₈: space group P2/c, 24 atoms in the primitive cell, 12.99 Å³ per atom, 7.20 g/cm³", "Neighbours: Li has 4 O (2 at 2.01 and 2 at 2.21 Å) [LiO₄, with angles of 96, 102, 127 and 140°]. Yb has 6 O (2 at 2.24, 2 at 2.28 and 2 at 2.40 Å) [YbO₆ octahedron, angles 74 to 108°]. W has 6 O at 1.79 to 2.34 Å [WO₆ octahedron, uneven bonds, angles 72 to 103°]. O1 has 2 W at 2.02 and 2.10 Å and 1 Yb at 2.28 Å. O2 has 1 W at 1.79 Å, 1 Li at 2.21 Å and 1 Yb at 2.40 Å. O3 has 1 W at 1.81 Å and 1 Yb at 2.24 Å. O4 has 2 W at 1.84 and 2.34 Å and 1 Li at 2.01 Å. The shortest W–W distance is 3.32 Å, Li–W 3.39 Å, Li–Yb 3.68 Å and Yb–W 3.74 Å.", "DFT ends in this structure both from the starting structure and from a learned potential's guess.", "Formation energy: −2.252 eV per atom, from bcc Li (space group Im-3m), fcc Yb (space group Fm-3m), bcc W (space group Im-3m) and O₂ molecules.", "Magnetism: ferromagnetic, with a net moment of 1.00 μB per formula unit (μ₀M = 0.075 T). The moments within atomic spheres, whose radii are about 0.4 of each atom's shortest bond and so grow with it, are Yb 0.79, O3 0.04 μB.", "This is the lowest state found from 14 collinear starts. On the structure relaxed from parallel spins, rougher runs with fewer k-points give the states these energies in meV per Yb, by the share of Yb–Yb pairs that are opposed: all at 5.05 Å, all at 5.96 Å and half at 6.13 Å, −0.4; parallel, 0; none at 5.05 Å, all at 5.96 Å and half at 6.13 Å, +3.8; all at 5.05 Å, none at 5.96 Å and half at 6.13 Å, +3.9. With each relaxed and with the full k-points, the best other state lies 11.4 meV per Yb higher. The list leaves out further states, from +4.8 up.", "Band gap (RPBE): none, or under 0.05 eV. Its Fermi level lies about 0.1 eV below a gap of about 3.3 eV, with 2 holes between them for every 24 atoms. The density of states at the Fermi level, averaged over about 0.1 eV, is 0.74 per eV per atom. Its spin polarisation is 100%, in favour of the minority spin. It is a half-metal: the majority spin has a gap of 3.66 eV, with the Fermi level 0.26 eV above the gap's lower edge."]}, "run_times": {"this_calculation": ["The learned potential PET-MAD, first guess at the structure, which DFT may not use (24 atoms): 14 s on 4 vCPUs (Intel Xeon).", "RPBE single point, 3 runs (24 atoms): from 10 s (72 k-points, light settings) to 44 s (36 k-points, spin-polarised) on 4 vCPUs (AMD EPYC), summing to 88 s.", "RPBE single point, 21 runs (spin-polarised): from 10 s (24 atoms, 72 k-points, light settings) to 5.2 min (48 atoms, 160 k-points) on 16 vCPUs, summing to 23 min.", "RPBE relaxation, 3 runs (spin-polarised): from 90 s (24 atoms, 48 k-points, 9 steps) to 3.6 min (24 atoms, 120 k-points, 11 steps) on 16 vCPUs (AMD EPYC), summing to 8.4 min.", "RPBE single point with band energies, 2 runs (24 atoms, 320 k-points, spin-polarised): 51 s (bands at 32 k-points) and 81 s (bands at 236 k-points) on 16 vCPUs (AMD EPYC).", "Together these used 9.0 vCPU-hours."]}}